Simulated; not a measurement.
{"formula": "MnAl12", "space_group": "Im-3", "property": "phonon-limited electrical resistivity", "method": {"name": "An attempt at harmonic phonons and their coupling to each spin's electrons by linear response in PBEsol, without spin–orbit coupling", "program": "dft", "known_error": "It leaves out magnons and disorder of the spins, and in our tests it gave 0.24 to 0.79 times the measured resistivities of seven magnets that are ordered at 300 K, and Fe's current a polarisation of 21%, against 77% measured in a film (arXiv:2412.20531)."}, "notes": ["It's in PBEsol since the DFT code's linear response in r²SCAN doesn't take magnets.", "The remaining notes are on the crystal's structure and ground state.", "r²SCAN can give a metal moments that are too large, or that the real one lacks, and can choose the wrong order."], "structure": {"cell": {"a": 7.457}, "sites": [["Mn", "2a", 0, 0, 0], ["Al", "24g", 0, 0.1868, 0.3042]], "relaxed_in": "r²SCAN", "starting_structure": "a calculated one from the Materials Project"}, "values": {"resistivity_300K_microohm_cm": null}, "ground_state": {"method": "r²SCAN", "program": "dft", "energy_above_hull_meV_per_atom": 3, "magnetic_order": "antiferromagnetic"}, "notes_on_the_results": {"notes": ["No value is given. PBEsol loses its moments, so the response would be of another state than the ground state's. Either state may be the real one."]}, "run_times": {"this_property": ["PBEsol single point, 2 runs (26 atoms): 5 s (3×3×3 k-mesh, spin-polarised) and 8 s (250 k-points) on 4 vCPUs (AMD EPYC).", "PBEsol single point (26 atoms, 250 k-points, spin-polarised): 6 s on 16 vCPUs (AMD EPYC).", "PBEsol relaxation (26 atoms, 5×5×5 k-mesh, 5 steps): 7 s on 16 vCPUs (AMD EPYC).", "Together these used 4.3 vCPU-minutes."]}}